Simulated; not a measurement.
{"film": "amorphous TiO₂", "guest": "Pb", "charge": "+2", "method": "Plane-wave PAW DFT in our DFT code, at Γ, in fixed periodic cells with one added atom of the guest. Many starts were proposed by a learned potential, and r²SCAN found every structure here, with a cutoff of 330 eV, coarse grids and a held total spin. Energies are single points at those structures, with a free spin and the program's search for lower electronic states, in r²SCAN, r²SCAN+rVV10 and PBEsol at 570 eV, and in HSE06 and DD-PBE0 at 510 eV. (The cutoffs are smooth, and the program's warnings quote their upper ends, 10% higher.) Another method may prefer another site, spin or path than r²SCAN's. DD-PBE0 is PBE0 with 1/ε∞ of exact exchange, here 0.18. A full shell with a wide gap was tested for a magnetic state only in r²SCAN. There is no spin–orbit coupling, and no thermal or zero-point term. A cell's highest filled and lowest empty Kohn–Sham levels are given where they lie at the guest, shifted for its images, which can put them outside the gap.", "cells": "The film is modelled by 6 periodic cells, with no surface, which were chosen from 8 for a low energy and a wide gap. First the learned potential PET-MAD-S 1.6 quenched them from the melt at a median rate of about 50 K/ps, with springs to keep hot anions from pairing. r²SCAN, in an earlier build of our DFT code, then aged each by keeping whichever of over 100 local disturbances lowered it, and r²SCAN+rVV10 relaxed it to zero stress. This record uses 3 of them.", "check_against_measurements": "This film and charge haven't been checked. In the method's main check, which it missed, singly charged ions' barriers in SiO₂ and As₂Se₃ were about a quarter too low. Six looser comparisons were from 56% too low to 31% too high, and four disputed or doubtful measurements were missed by factors of 2 to 9.", "known_errors": "Cells' barriers scatter by a median 21% of their mean. A missed chain leaves a barrier too high, and a missed site too low. Searched twice as hard from another seed, 11 barriers under 2.8 eV moved by a mean of 7% (37% at worst). Higher ones are usually too high: 11 moved by a mean of 12% (39% at worst), mostly downwards. The RPA, at r²SCAN's structures, differed from 113 full shells' barriers by a mean of 4%, and VASP's r²SCAN from 14 barriers by 1%. In cells four times as large, 9 barriers at charge +1 moved by a mean of 1.4%, and 3 other saddles weren't found again. Real films have rarer and deeper traps, and other defects, than a few small cells do.", "film_alone": {"atoms_in_a_cell": {"O": 72, "Ti": 36}, "density_g_per_cm3": 3.83, "r²SCAN_permittivity_at_Γ_as_a_median_of_three_cells": {"static": 33.0, "optical": 5.44}, "gap_at_Γ_eV": {"r²SCAN": 3.01, "r²SCAN+rVV10": 3.01, "PBEsol": 2.63, "HSE06": 4.2, "DD-PBE0": 4.3}}, "definitions": "A cell's barrier is the highest top on the lowest chain of hops found that takes the guest from its lowest site to a site at least 10 Å away, and counts from the lowest site. The search, in r²SCAN, pulled the guest from the low sites in many directions, ran elastic bands between some of them, converged the saddles that mattered, and relaxed to both sides of each. The other methods were run only at the first site and r²SCAN's one or two highest tops, so they can miss their own highest. It's that atom's own barrier, with no field and no other defect. The charge is the whole cell's, and the barrier has no correction for its images. The film's strain energy is that of its atoms as they stand, with the guest taken away, over the untouched film. Its lasting change compares the last site with the first, each emptied and relaxed. Two of the film's atoms count as bonded up to 0.33 Å over their covalent radii's sum, unless both are Si, Ge, B or P and they share two or more N, O or C neighbours. A bond is listed as broken or made only if their distance also changes by over 0.5 Å, and a metal's contacts with metals, Si or Ge aren't listed.", "this_charge's_mean_energy_over_the_stablest_at_mid-gap_eV": {"r²SCAN": 0.0, "HSE06": 0.0}, "mean_barrier_eV": {"r²SCAN": 4.04, "r²SCAN+rVV10": 4.01, "PBEsol": 3.65, "HSE06": 4.2, "DD-PBE0": 4.12}, "methods_spread_percent_of_r²SCAN's": 14, "methods_agree_on_the_cells'_order": false, "rates": {"about": "log₁₀ of the rate a second of such a move, from each method's mean barrier, with an assumed prefactor of 10¹³ a second, no field, and the film and the charge unchanged. An error of 0.2 eV is 1.5 powers of ten at 400 °C.", "100 °C": {"r²SCAN": -41.6, "r²SCAN+rVV10": -41.2, "PBEsol": -36.3, "HSE06": -43.7, "DD-PBE0": -42.6, "r²SCAN's_slowest_and_fastest_cells": [-51.9, -35.2]}, "400 °C": {"r²SCAN": -17.2, "r²SCAN+rVV10": -17.0, "PBEsol": -14.3, "HSE06": -18.4, "DD-PBE0": -17.8, "r²SCAN's_slowest_and_fastest_cells": [-23.0, -13.7]}}, "by_cell": {"cell 1": {"search": "4 paths that a learned potential proposed, 388 pulls and 18 bands met 120 sites and 36 converged saddles, in 13,426 force calls, of which the last 4,801 gained little or nothing.", "barrier_eV": {"r²SCAN": 3.74, "r²SCAN+rVV10": 3.7, "PBEsol": 3.31, "HSE06": 3.87, "DD-PBE0": 3.81}, "r²SCAN": {"lowest_site": {"film's_bonds_changed": {"broken": {"Ti–O": 4}, "made": {"Ti–O": 3}}, "neighbours_Å": "O 2.35, O 2.36, O 2.42, O 2.43", "guest's_Bader_charge_e": 1.52, "cell's_moment_μB": 0, "highest_filled_level": {"over_the_film's_valence_edge_eV": 0.03, "share_on_the_guest": 0.19}, "film's_strain_energy_eV": 1.34, "atoms_within_3.6_Å_of_the_guest_xyz": "O 1.87 1.42 0.20; O 0.31 -1.30 1.94; O -0.62 2.13 0.96; O -0.84 -0.80 -2.13; O -2.94 0.56 0.51; O 2.59 -0.51 -1.49; O -1.72 2.09 -1.40; O -2.14 -1.11 2.31; O 0.56 0.96 3.20; Ti 0.84 3.20 0.88; Ti -1.73 0.74 -2.91; Ti -2.45 2.52 0.35; O 1.91 -2.96 0.61; O -0.10 1.66 -3.17; Ti -0.48 -0.69 3.49"}, "highest_top": {"distance_from_the_lowest_site_Å": 4.1, "film's_bonds_changed_since_then": {"broken": {"Ti–O": 8}, "made": {"Ti–O": 12}}, "neighbours_Å": "O 2.29, O 2.29, O 2.31, O 2.40", "guest's_Bader_charge_e": 1.48, "cell's_moment_μB": 0, "highest_filled_level": {"over_the_film's_valence_edge_eV": 0.63, "share_on_the_guest": 0.23}, "film's_strain_energy_eV": 4.39, "atoms_within_3.6_Å_of_the_guest_xyz": "O 0.03 1.11 -2.00; O 1.93 1.23 -0.17; O -0.13 -1.23 1.95; O -2.25 0.68 -0.49; O -0.03 2.67 0.82; O -1.57 -2.37 -0.15; O 2.43 -1.62 0.49; Ti -2.94 -1.03 -0.52; Ti 1.58 -1.66 2.20; Ti -1.81 1.01 -2.44; Ti 1.78 1.30 -2.41; O -2.19 -0.83 -2.39; O -3.07 -0.65 1.43; Ti 1.63 3.11 0.17; Ti -1.87 -1.26 2.73"}, "hops": [{"top_eV": 1.94, "neighbours_at_the_top_Å": "O 2.33, O 2.33, O 2.58, O 2.58, O 2.68, Ti 3.02", "next_site_eV": 1.61, "neighbours_there_Å": "O 2.21, O 2.33, O 2.54, O 2.58, Ti 2.96", "guest_moves_Å": 2.7, "film's_largest_move_Å": 2.1, "lesser_sites_passed": 5}, {"top_eV": 3.74, "neighbours_at_the_top_Å": "O 2.29, O 2.29, O 2.31, O 2.40", "next_site_eV": 2.68, "neighbours_there_Å": "O 2.41, O 2.43, O 2.47, O 2.49, O 2.56, O 2.62, O 2.70", "guest_moves_Å": 4.6, "film's_largest_move_Å": 1.1, "lesser_sites_passed": 3}, {"top_eV": 3.56, "neighbours_at_the_top_Å": "O 2.41, O 2.42, O 2.46, O 2.46, O 2.65, O 2.71", "next_site_eV": 1.99, "neighbours_there_Å": "O 2.27, O 2.30, O 2.41, O 2.54, O 2.55", "guest_moves_Å": 0.7, "film's_largest_move_Å": 1.9}, {"top_eV": 2.3, "neighbours_at_the_top_Å": "O 2.27, O 2.33, O 2.42, O 2.51, O 2.58, Ti 2.95", "next_site_eV": 2.02, "neighbours_there_Å": "O 2.29, O 2.39, O 2.49, O 2.49, O 2.51, O 2.67", "guest_moves_Å": 0.1, "film's_largest_move_Å": 1.1}, {"top_eV": 3.16, "neighbours_at_the_top_Å": "O 2.23, O 2.27, O 2.44, O 2.56, O 2.57, O 2.71, Ti 2.74", "next_site_eV": 2.65, "neighbours_there_Å": "O 2.34, O 2.37, O 2.40, O 2.43, O 2.49, O 2.55, O 2.60", "guest_moves_Å": 3.8, "film's_largest_move_Å": 0.6}, {"top_eV": 3.5, "neighbours_at_the_top_Å": "O 2.29, O 2.34, O 2.40, O 2.44, O 2.46, O 2.52", "next_site_eV": 0.4, "neighbours_there_Å": "O 2.34, O 2.45, O 2.52", "guest_moves_Å": 4.1, "film's_largest_move_Å": 2.6, "lesser_sites_passed": 1}], "film's_bonds_changed_at_the_end": {"broken": {"Ti–O": 9}, "made": {"Ti–O": 11}}, "lasting_change_in_the_film_eV": 0.46}}, "cell 2": {"search": "7 paths that a learned potential proposed, 721 pulls and 26 bands met 173 sites and 62 converged saddles, in 24,763 force calls, of which the last 4,854 gained little or nothing. It had gone on from a lower site that was found after it first ended.", "barrier_eV": {"r²SCAN": 3.57, "r²SCAN+rVV10": 3.51, "PBEsol": 3.17, "HSE06": 4.04, "DD-PBE0": 3.87}, "r²SCAN": {"lowest_site": {"film's_bonds_changed": {"broken": {"Ti–O": 14}, "made": {"Ti–O": 13}}, "neighbours_Å": "O 2.36, O 2.50, O 2.50, O 2.64", "guest's_Bader_charge_e": 1.53, "cell's_moment_μB": 0, "film's_strain_energy_eV": 0.99, "atoms_within_3.6_Å_of_the_guest_xyz": "O 1.77 -1.10 -1.12; O 1.28 2.14 0.19; O 2.13 -0.35 1.27; O -1.48 -0.38 -2.15; O -2.60 -1.39 -0.04; O -1.72 0.31 2.58; O -0.45 -2.79 -1.44; Ti 2.74 1.53 1.14; Ti 3.17 -1.24 0.00; O 1.53 1.42 2.75; O 0.77 -1.27 3.13; Ti -2.22 -2.12 -1.72; O -2.20 2.44 -1.36"}, "highest_top": {"distance_from_the_lowest_site_Å": 7.3, "film's_bonds_changed_since_then": {"broken": {"Ti–O": 12}, "made": {"Ti–O": 17}}, "neighbours_Å": "O 2.24, O 2.24, O 2.42, O 2.69, Ti 2.84", "guest's_Bader_charge_e": 1.41, "cell's_moment_μB": 0, "film's_strain_energy_eV": 3.42, "atoms_within_3.6_Å_of_the_guest_xyz": "O -1.17 1.38 1.32; O 0.95 -0.18 2.03; O -1.05 1.79 -1.25; O -1.84 -1.25 1.51; O -0.24 -2.36 -1.51; Ti 0.03 -0.92 -2.68; O 1.77 -1.04 -2.00; Ti -1.39 0.15 2.77; O -3.12 -0.12 -0.60; Ti 2.48 -1.01 1.83; O 1.97 -2.51 0.62; O 1.74 2.35 1.55; Ti -2.75 1.81 -0.59; O 3.33 -0.44 0.14; Ti 0.10 2.69 2.07; O 0.35 0.92 -3.27; Ti 1.48 -2.97 -1.32"}, "hops": [{"top_eV": 1.31, "neighbours_at_the_top_Å": "O 2.44, O 2.51, O 2.63, O 2.64", "next_site_eV": 0.67, "neighbours_there_Å": "O 2.42, O 2.48, O 2.57, O 2.64", "guest_moves_Å": 1.7, "film's_largest_move_Å": 1.5, "lesser_sites_passed": 3}, {"top_eV": 1.35, "top_is": "the highest point of a pull or a band, as no saddle converged", "neighbours_at_the_top_Å": "O 2.48, O 2.52, O 2.54, O 2.56", "next_site_eV": 1.12, "neighbours_there_Å": "O 2.40, O 2.52, O 2.58, O 2.62, O 2.62", "guest_moves_Å": 0.4, "film's_largest_move_Å": 1.1, "lesser_sites_passed": 5}, {"top_eV": 1.78, "neighbours_at_the_top_Å": "O 2.48, O 2.53, O 2.62, O 2.63", "next_site_eV": 1.53, "neighbours_there_Å": "O 2.42, O 2.52, O 2.64, O 2.71", "guest_moves_Å": 1.8, "film's_largest_move_Å": 0.9, "lesser_sites_passed": 1}, {"top_eV": 3.1, "neighbours_at_the_top_Å": "O 2.28, O 2.36, O 2.39, O 2.51, O 2.63", "next_site_eV": 1.8, "neighbours_there_Å": "O 2.34, O 2.46, O 2.52, O 2.53, O 2.57, O 2.58, O 2.68", "guest_moves_Å": 4.5, "film's_largest_move_Å": 0.8, "lesser_sites_passed": 1}, {"top_eV": 2.04, "neighbours_at_the_top_Å": "O 2.36, O 2.44, O 2.48, O 2.50, O 2.56, O 2.65, O 2.69", "next_site_eV": 1.73, "neighbours_there_Å": "O 2.37, O 2.41, O 2.44, O 2.45, O 2.62", "guest_moves_Å": 0.4, "film's_largest_move_Å": 1.8, "lesser_sites_passed": 1}, {"top_eV": 3.57, "neighbours_at_the_top_Å": "O 2.24, O 2.24, O 2.42, O 2.69, Ti 2.84", "next_site_eV": 1.31, "neighbours_there_Å": "O 2.41, O 2.43, O 2.54, O 2.70", "guest_moves_Å": 7.4, "film's_largest_move_Å": 0.5, "lesser_sites_passed": 4}], "film's_bonds_changed_at_the_end": {"broken": {"Ti–O": 12}, "made": {"Ti–O": 13}}, "lasting_change_in_the_film_eV": 0.64}}, "cell 3": {"search": "7 paths that a learned potential proposed, 206 pulls and 15 bands met 136 sites and 36 converged saddles, in 11,530 force calls, of which the last 5,057 gained little or nothing.", "barrier_eV": {"r²SCAN+rVV10": 4.83, "PBEsol": 4.48, "HSE06": 4.68, "DD-PBE0": 4.68}, "r²SCAN": {"lowest_site": {"film's_bonds_changed": {"broken": {"Ti–O": 11}, "made": {"Ti–O": 12}}, "neighbours_Å": "O 2.34, O 2.45, O 2.49, O 2.51, O 2.55, O 2.66", "guest's_Bader_charge_e": 1.53, "cell's_moment_μB": 0, "highest_filled_level": {"over_the_film's_valence_edge_eV": 0.26, "share_on_the_guest": 0.19}, "film's_strain_energy_eV": 1.21, "atoms_within_3.6_Å_of_the_guest_xyz": "O 1.64 0.07 1.66; O 1.32 1.80 -1.02; O -1.55 -0.53 1.88; O 1.72 -1.67 -0.75; O -1.75 1.76 0.54; O -0.73 -1.42 -2.13; O -1.22 1.15 -2.39; O 0.30 -2.19 2.17; O 1.19 0.05 -2.96; O -3.14 -0.45 -0.57; Ti 1.11 -1.82 -2.52; Ti 0.43 1.95 -2.68; Ti -2.14 1.16 2.30; O -1.35 -3.08 -0.36; Ti -2.38 -0.23 -2.45"}, "highest_top": {"distance_from_the_lowest_site_Å": 3.0, "film's_bonds_changed_since_then": {"broken": {"Ti–O": 10}, "made": {"Ti–O": 8}}, "neighbours_Å": "O 2.22, O 2.36, O 2.38, O 2.52, O 2.62, Ti 2.89, Ti 2.98", "guest's_Bader_charge_e": 1.36, "cell's_moment_μB": 0, "highest_filled_level": {"over_the_film's_valence_edge_eV": 0.43, "share_on_the_guest": 0.2}, "film's_strain_energy_eV": 4.25, "atoms_within_3.6_Å_of_the_guest_xyz": "O -0.66 -1.86 -1.00; O -1.67 0.57 -1.57; O 1.84 -1.48 0.30; O 0.93 -0.54 -2.28; O 1.00 2.08 -1.24; O 0.51 2.29 1.43; Ti 1.13 -2.18 -1.34; O -1.85 1.99 0.68; Ti -0.25 2.87 -0.25; O 0.97 0.08 2.73; Ti -0.77 1.60 2.40; O -2.93 -0.81 0.27; Ti -0.86 -0.88 -2.81; O -1.74 -0.11 2.55; Ti 1.64 -1.57 2.13; Ti -3.15 0.89 -0.17; O 0.16 -2.58 2.12"}, "hops": [{"top_eV": 0.59, "neighbours_at_the_top_Å": "O 2.33, O 2.42, O 2.48, O 2.50, O 2.59, O 2.66", "next_site_eV": 0.21, "neighbours_there_Å": "O 2.31, O 2.44, O 2.48, O 2.50, O 2.58, O 2.68", "guest_moves_Å": 0.0, "film's_largest_move_Å": 1.1}, {"neighbours_at_the_top_Å": "O 2.22, O 2.36, O 2.38, O 2.52, O 2.62, Ti 2.89, Ti 2.98", "next_site_eV": 2.69, "neighbours_there_Å": "O 2.30, O 2.39, O 2.40, O 2.48, O 2.48, O 2.58, O 2.71", "guest_moves_Å": 4.6, "film's_largest_move_Å": 2.3, "lesser_sites_passed": 2}, {"top_eV": 2.94, "neighbours_at_the_top_Å": "O 2.29, O 2.43, O 2.46, O 2.48, O 2.50, O 2.53", "next_site_eV": 2.11, "neighbours_there_Å": "O 2.29, O 2.37, O 2.41, O 2.45, O 2.50, O 2.57", "guest_moves_Å": 0.1, "film's_largest_move_Å": 1.4, "lesser_sites_passed": 1}, {"top_eV": 4.1, "neighbours_at_the_top_Å": "O 2.16, O 2.17, O 2.33, O 2.37, O 2.63, O 2.70, Ti 2.74", "next_site_eV": 3.32, "neighbours_there_Å": "O 2.27, O 2.32, O 2.36, O 2.39, O 2.48, O 2.69, Ti 2.93", "guest_moves_Å": 3.6, "film's_largest_move_Å": 2.2, "lesser_sites_passed": 3}, {"top_eV": 3.73, "neighbours_at_the_top_Å": "O 2.22, O 2.32, O 2.41, O 2.53, O 2.57, O 2.70", "next_site_eV": 3.16, "neighbours_there_Å": "O 2.31, O 2.39, O 2.41, O 2.49, O 2.63, O 2.66, O 2.69", "guest_moves_Å": 1.1, "film's_largest_move_Å": 1.6, "lesser_sites_passed": 3}, {"top_eV": 3.85, "neighbours_at_the_top_Å": "O 2.31, O 2.32, O 2.47, O 2.56, O 2.61, Ti 2.92", "next_site_eV": 2.22, "neighbours_there_Å": "O 2.44, O 2.47, O 2.48, O 2.50, O 2.53, O 2.56, O 2.58", "guest_moves_Å": 4.3, "film's_largest_move_Å": 1.6, "lesser_sites_passed": 3}], "film's_bonds_changed_at_the_end": {"broken": {"Ti–O": 15}, "made": {"Ti–O": 15}}, "lasting_change_in_the_film_eV": -0.02}}}, "doubts": ["Some of these results are doubtful; see the notes after them."], "notes_on_the_results": {"doubts": ["In cell 1 the guest leaves the film damaged, so a lower way probably exists, which may be a collective one.", "In cell 2 the guest leaves the film damaged, so a lower way probably exists, which may be a collective one."]}, "run_times": ["further relaxations at one charge, in r²SCAN at the searches' cutoff, in our DFT code, 3 runs (109 atoms): 54 to 77 s each on one H100.", "a stretch of the search for hops, in r²SCAN at the searches' cutoff, in our DFT code, 8 runs (109 atoms): 345 to 1,317 s each on one H100.", "searches for saddles and their ends with a learned potential, and not DFT, 8 runs (109 atoms): 301 to 719 s each on one shared H100.", "saddles from proposed paths, in r²SCAN at the searches' cutoff, in our DFT code, 4 runs (109 atoms): 56 to 182 s each on one H100.", "bands that could complete a lower chain, in r²SCAN at the searches' cutoff, in our DFT code, 3 runs (109 atoms): 35 to 51 s each on one H100.", "single points in r²SCAN, with the search for lower states, in our DFT code, 13 runs (108 to 109 atoms): 168 to 847 s each on 8 vCPUs (AMD EPYC 9755).", "single points in r²SCAN, then r²SCAN+rVV10, then PBEsol, with the search for lower states, in our DFT code, 7 runs (109 atoms): 168 to 285 s each on 8 vCPUs (AMD EPYC 9755).", "single points in HSE06, then DD-PBE0, with the search for lower states, in our DFT code, 7 runs (109 atoms): 15 to 27 s each on one H100.", "relaxations of the film with the guest taken out, in r²SCAN at the searches' cutoff, in our DFT code, 4 runs (108 atoms): 224 to 411 s each on 4 vCPUs (AMD EPYC 9755)."]}